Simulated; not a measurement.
{"material": "YSb on GaN(0001)", "family": "contacts to nitride semiconductors", "design": {"semiconductor": "GaN", "face": "(0001)", "contact": "YSb"}, "name": "YSb on GaN(0001)", "semiconductor": "GaN", "semiconductor_face": "(0001)", "contact": "YSb", "contact_structure": "rock salt", "contact_space_group": "Fm-3m", "spin": "none, so any magnetic order is left out", "terminating_element": null, "segregated_element": null, "method": "Periodic cells of alternating semiconductor and contact, each with two interfaces and its own orientation of the contact, which takes the strain. The learned potential PET-MAD chose each cell's endings and arrangement. Our DFT code then relaxed all but the semiconductor's middle in r²SCAN (PAW, 480 eV). A barrier joins r²SCAN's Fermi level to the bulk's HSE06 band edges through the electrostatic potential in that middle, with spin–orbit coupling in the valence edge. It is the named face's, and the interface energy is the mean of that face's and the opposite one's. The interface energy is against the bulk semiconductor and the strained contact, whose strain energy is the learned potential's, at the chemical potentials given, which are in the middle of any range that is left free, and against the pure element for any added atoms. That with no reservoir has each cell at the potentials that favour it least, of those that the two crystals allow. A relaxation has settled once its forces are under 0.12 eV/Å and the next step promises under 0.03 eV, or once they are under 0.35 eV/Å and two steps have gained under 0.03 eV.", "check_against_measurements": {"summary": "This method failed its comparison with measurements on such contacts. Against published electron barriers of 13 contacts on GaN and AlN, it was 1.16 eV off (root mean square), though studies of n-type and p-type layers differ by more than that among themselves. Within one study, the difference between two contacts was 1.00 eV off, which is worse than the 0.42 eV of predicting none. AlGaN₂, BN, most compounds and interface energies are unchecked. That comparison came before the search was made to favour stoichiometric faces, and a rerun of most of its cases was still worse than predicting none. The calculated gaps of GaN and AlN are 3.15 and 5.61 eV, against a measured 3.43 (Liu et al., MRS Proceedings) and 6.02 (Physical Review B 82, 075208, 2010). So these values are this method's, and aren't known to be a real contact's.", "properties": {}}, "notes": ["with one cell, the barrier is that of the arrangement found, and another search could give a different one", "on this polar face the barrier is rough, as the potential's slope in the semiconductor's middle is followed in a straight line to the face", "every interface is clean and at 0 K; the search lets the outer 3 to 4 Å of each crystal mix, which for a reactive metal can take up most or all of the contact, as that may be only 11 Å thick", "the search is short and can miss the lowest arrangement, and the barriers have no image lowering or band bending", "the k-mesh is shifted to leave out the zone's centre, so states at a band's very edge aren't sampled; a negative barrier means that the Fermi level lies in the band, and its size is rough", "VASP supplied the band edges' small steps from the k-mesh to the true extrema, and the spin–orbit shift", "in choosing the cells, any more or less N than a stoichiometric face has was priced at whichever end of the semiconductor's range of chemical potentials favours it least", "the search could add or remove outer atoms, so the element that meets the contact needn't be the one that usually ends this face"], "electron_barrier_eV": 0.52, "hole_barrier_eV": 2.63, "hse06_band_gap_eV": 3.15, "interface_energy_J_per_m2": 0.78, "interface_energy_with_no_reservoir_J_per_m2": 1.77, "values_are": "means over the cells", "cells_without_a_result": 0, "barrier_standard_error_eV": 0.27, "barrier_standard_error_is": "from the 0.27 eV by which such a contact's cells usually scatter", "chemical_potentials_against_the_elements_eV": {"Ga": -0.65, "N": -0.65, "Y": -1.42, "Sb": -1.42}, "cells": [{"contact_face": "(111)", "contact_strains_percent": [-3.9, -3.9], "area_angstrom2": 61.6, "formula": "Ga60N63Sb12Y16", "electron_barrier_eV": 0.52, "hole_barrier_eV": 2.63, "interface_energy_J_per_m2": 0.78, "rough_electron_barrier_at_the_opposite_face_eV": 0.5, "k_mesh": [4, 4, 1], "largest_force_eV_per_angstrom": 0.074, "relaxation_settled": true, "thickest_mixed_layer_angstrom": 0.0, "contact_atoms": 28, "contact_atoms_over_3.6_angstrom_from_the_semiconductors": 19, "structure_from_the_learned_potential": {"lattice_angstrom": [[-1.594, 8.284, 0.0], [-6.377, -5.523, 0.0], [1.604, -1.902, 35.545]], "species": ["Sb", "Sb", "Sb", "Sb", "Y", "Y", "Y", "Y", "N", "N", "N", "N", "N", "N", "N", "Ga", "Ga", "Ga", "Ga", "Ga", "Ga", "Ga", "N", "N", "N", "N", "N", "N", "N", "Ga", "Ga", "Ga", "Ga", "Ga", "Ga", "Ga", "N", "N", "N", "N", "N", "N", "N", "Ga", "Ga", "Ga", "Ga", "Ga", "Ga", "Ga", "N", "N", "N", "N", "N", "N", "N", "Ga", "Ga", "Ga", "Ga", "Ga", "Ga", "Ga", "N", "N", "N", "N", "N", "N", "N", "Ga", "Ga", "Ga", "Ga", "Ga", "Ga", "Ga", "N", "N", "N", "N", "N", "N", "N", "Ga", "Ga", "Ga", "Ga", "Ga", "Ga", "Ga", "N", "N", "N", "N", "N", "N", "N", "Ga", "Ga", "Ga", "Ga", "Ga", "Ga", "Ga", "N", "Ga", "Ga", "Ga", "N", "N", "N", "N", "N", "N", "Ga", "Ga", "Ga", "Ga", "Ga", "Ga", "Ga", "N", "N", "N", "N", "Ga", "N", "N", "N", "Y", "Y", "Y", "Y", "Sb", "Sb", "Sb", "Sb", "Y", "Y", "Y", "Y", "Sb", "Sb", "Sb", "Sb", "Y", "Y", "Y", "Y"], "cartesian_positions_angstrom": [[-1.61, 4.636, -14.492], [-0.713, 0.638, -14.444], [-3.926, -2.338, -14.449], [-4.908, 1.886, -14.492], [-3.179, 0.074, -12.918], [-6.346, -2.514, -12.492], [-3.874, 4.068, -12.523], [-7.321, 1.344, -12.528], [-3.22, 5.494, -10.824], [-1.552, 2.752, -10.83], [-6.382, 0.032, -10.852], [-7.915, 2.675, -10.722], [-4.871, -2.765, -10.72], [-4.739, 2.847, -10.73], [-3.183, 0.007, -10.704], [-1.596, 4.607, -10.09], [-1.59, -0.957, -10.086], [-4.806, -0.899, -10.084], [-3.154, 1.87, -10.081], [-4.873, 4.676, -9.959], [-6.262, 1.883, -9.968], [-6.389, -3.803, -9.974], [-1.59, 4.605, -8.148], [-1.59, -0.931, -8.135], [-3.177, 1.852, -8.133], [-4.791, -0.915, -8.135], [-4.793, 4.621, -8.061], [-6.35, 1.841, -8.068], [-6.384, -3.702, -8.07], [-3.185, 0.002, -7.486], [-6.374, -0.01, -7.455], [-3.176, 5.53, -7.454], [-1.599, 2.768, -7.457], [-4.755, 2.767, -7.434], [-4.799, -2.741, -7.437], [-1.6, 8.261, -7.438], [-4.786, -2.756, -5.504], [-6.378, -0.003, -5.516], [-3.187, 0.0, -5.532], [-4.776, 2.762, -5.502], [-0.0, -0.005, -5.505], [-1.595, 2.765, -5.517], [-3.183, 5.523, -5.516], [-6.378, -3.681, -4.862], [-1.593, 4.603, -4.86], [-4.779, -0.915, -4.863], [-6.374, 1.839, -4.862], [-1.598, -0.92, -4.863], [-3.183, 1.837, -4.863], [-4.78, 4.606, -4.862], [-6.377, -3.682, -2.917], [-1.594, 4.602, -2.917], [-4.783, -0.92, -2.917], [-6.377, 1.841, -2.917], [-1.594, -0.92, -2.917], [-3.188, 1.841, -2.917], [-4.783, 4.602, -2.917], [-4.783, -2.761, -2.277], [-6.377, 0.0, -2.277], [-3.188, 0.0, -2.277], [-4.783, 2.761, -2.277], [0.0, 0.0, -2.277], [-1.594, 2.761, -2.277], [-3.188, 5.522, -2.277], [-4.783, -2.761, -0.32], [-6.377, 0.0, -0.32], [-3.188, 0.0, -0.32], [-4.783, 2.761, -0.32], [0.0, 0.0, -0.32], [-1.594, 2.761, -0.32], [-3.188, 5.522, -0.32], [-6.377, -3.682, 0.32], [-1.594, 4.602, 0.32], [-4.783, -0.92, 0.32], [-6.377, 1.841, 0.32], [-1.594, -0.92, 0.32], [-3.188, 1.841, 0.32], [-4.783, 4.602, 0.32], [-6.377, -3.682, 2.277], [-1.594, 4.602, 2.277], [-4.783, -0.92, 2.277], [-6.377, 1.841, 2.277], [-1.594, -0.92, 2.277], [-3.188, 1.841, 2.277], [-4.783, 4.602, 2.277], [-4.783, -2.761, 2.917], [-6.377, 0.0, 2.917], [-3.188, 0.0, 2.917], [-4.783, 2.761, 2.917], [0.0, 0.0, 2.917], [-1.594, 2.761, 2.917], [-3.188, 5.522, 2.917], [-4.784, -2.756, 4.902], [-6.361, -0.002, 4.89], [-3.19, -0.001, 4.871], [-4.779, 2.757, 4.904], [-0.006, -0.004, 4.902], [-1.606, 2.746, 4.888], [-3.197, 5.537, 4.89], [-6.379, -3.68, 5.484], [-1.595, 4.601, 5.436], [-4.756, -0.91, 5.511], [-6.379, 1.838, 5.487], [-1.619, -0.902, 5.51], [-3.193, 1.811, 5.511], [-4.782, 4.602, 5.486], [-1.596, 4.599, 7.383], [-4.749, 2.742, 8.021], [-0.037, -0.018, 8.023], [-4.792, -2.725, 8.024], [-3.199, 1.775, 7.506], [-4.724, -0.9, 7.504], [-1.647, -0.88, 7.504], [-6.38, 1.83, 7.501], [-4.778, 4.606, 7.503], [-6.388, -3.678, 7.493], [-6.371, -0.065, 7.997], [-3.138, 5.56, 7.995], [-1.652, 2.783, 8.0], [-3.191, -0.002, 8.386], [-4.744, 4.658, 10.206], [-6.356, 1.778, 10.206], [-6.452, -3.674, 10.245], [-6.443, -0.027, 9.946], [-3.135, 5.477, 9.944], [-1.586, 2.831, 9.948], [-3.191, -0.002, 10.416], [-1.595, 4.602, 10.623], [-4.811, -2.782, 10.116], [-4.792, 2.79, 10.122], [-7.949, 2.75, 10.111], [-4.999, -0.883, 11.42], [-3.05, 2.002, 11.418], [-1.524, -1.126, 11.414], [-6.364, 3.675, 12.428], [-1.588, 4.603, 13.33], [-3.69, -2.277, 13.728], [-0.949, 0.688, 13.726], [-4.894, 1.581, 13.738], [-3.173, 0.007, 15.646], [-6.308, -2.637, 15.462], [-3.906, 4.027, 15.482], [-7.297, 1.369, 15.485], [-2.299, 2.337, 17.377], [-5.604, -0.433, 17.375], [-3.203, 6.375, 17.373], [-6.39, 3.682, 17.298], [-3.985, -2.359, 19.199], [-0.807, 0.429, 19.195], [-4.763, 1.867, 19.135], [-1.558, 4.646, 19.25]]}, "structure_relaxed_in_r2scan": {"lattice_angstrom": [[-1.594, 8.284, 0.0], [-6.377, -5.523, 0.0], [1.767, -2.037, 35.598]], "species": ["Sb", "Sb", "Sb", "Sb", "Y", "Y", "Y", "Y", "N", "N", "N", "N", "N", "N", "N", "Ga", "Ga", "Ga", "Ga", "Ga", "Ga", "Ga", "N", "N", "N", "N", "N", "N", "N", "Ga", "Ga", "Ga", "Ga", "Ga", "Ga", "Ga", "N", "N", "N", "N", "N", "N", "N", "Ga", "Ga", "Ga", "Ga", "Ga", "Ga", "Ga", "N", "N", "N", "N", "N", "N", "N", "Ga", "Ga", "Ga", "Ga", "Ga", "Ga", "Ga", "N", "N", "N", "N", "N", "N", "N", "Ga", "Ga", "Ga", "Ga", "Ga", "Ga", "Ga", "N", "N", "N", "N", "N", "N", "N", "Ga", "Ga", "Ga", "Ga", "Ga", "Ga", "Ga", "N", "N", "N", "N", "N", "N", "N", "Ga", "Ga", "Ga", "Ga", "Ga", "Ga", "Ga", "N", "Ga", "Ga", "Ga", "N", "N", "N", "N", "N", "N", "Ga", "Ga", "Ga", "Ga", "Ga", "Ga", "Ga", "N", "N", "N", "N", "Ga", "N", "N", "N", "Y", "Y", "Y", "Y", "Sb", "Sb", "Sb", "Sb", "Y", "Y", "Y", "Y", "Sb", "Sb", "Sb", "Sb", "Y", "Y", "Y", "Y"], "cartesian_positions_angstrom": [[-1.63, 4.709, -14.454], [-0.722, 0.684, -14.431], [-3.968, -2.214, -14.435], [-4.876, 1.968, -14.508], [-3.175, 0.175, -12.898], [-6.364, -2.468, -12.523], [-3.969, 4.188, -12.586], [-7.243, 1.438, -12.591], [-3.238, 5.494, -10.779], [-1.548, 2.746, -10.793], [-6.382, 0.031, -10.834], [-7.914, 2.679, -10.701], [-4.863, -2.772, -10.712], [-4.757, 2.846, -10.731], [-3.185, 0.015, -10.678], [-1.603, 4.612, -10.116], [-1.585, -0.952, -10.097], [-4.805, -0.909, -10.096], [-3.169, 1.886, -10.09], [-4.87, 4.66, -9.96], [-6.276, 1.869, -9.976], [-6.388, -3.792, -9.992], [-1.593, 4.605, -8.136], [-1.592, -0.929, -8.118], [-3.184, 1.854, -8.117], [-4.792, -0.917, -8.12], [-4.796, 4.617, -8.046], [-6.354, 1.838, -8.058], [-6.385, -3.701, -8.065], [-3.188, 0.002, -7.495], [-6.377, -0.014, -7.462], [-3.178, 5.529, -7.464], [-1.6, 2.768, -7.469], [-4.761, 2.764, -7.437], [-4.802, -2.744, -7.445], [-1.601, 8.262, -7.449], [-4.787, -2.757, -5.498], [-6.379, -0.003, -5.51], [-3.188, 0.001, -5.526], [-4.778, 2.762, -5.494], [-0.0, -0.004, -5.501], [-1.595, 2.765, -5.513], [-3.184, 5.522, -5.51], [-6.38, -3.682, -4.87], [-1.594, 4.602, -4.867], [-4.78, -0.915, -4.87], [-6.376, 1.838, -4.868], [-1.599, -0.921, -4.871], [-3.184, 1.837, -4.87], [-4.782, 4.606, -4.869], [-6.377, -3.682, -2.917], [-1.594, 4.602, -2.917], [-4.783, -0.92, -2.917], [-6.377, 1.841, -2.917], [-1.594, -0.92, -2.917], [-3.188, 1.841, -2.917], [-4.783, 4.602, -2.917], [-4.783, -2.761, -2.277], [-6.377, 0.0, -2.277], [-3.188, 0.0, -2.277], [-4.783, 2.761, -2.277], [0.0, 0.0, -2.277], [-1.594, 2.761, -2.277], [-3.188, 5.522, -2.277], [-4.783, -2.761, -0.32], [-6.377, 0.0, -0.32], [-3.188, 0.0, -0.32], [-4.783, 2.761, -0.32], [0.0, 0.0, -0.32], [-1.594, 2.761, -0.32], [-3.188, 5.522, -0.32], [-6.377, -3.682, 0.32], [-1.594, 4.602, 0.32], [-4.783, -0.92, 0.32], [-6.377, 1.841, 0.32], [-1.594, -0.92, 0.32], [-3.188, 1.841, 0.32], [-4.783, 4.602, 0.32], [-6.377, -3.682, 2.277], [-1.594, 4.602, 2.277], [-4.783, -0.92, 2.277], [-6.377, 1.841, 2.277], [-1.594, -0.92, 2.277], [-3.188, 1.841, 2.277], [-4.783, 4.602, 2.277], [-4.783, -2.761, 2.917], [-6.377, 0.0, 2.917], [-3.188, 0.0, 2.917], [-4.783, 2.761, 2.917], [0.0, 0.0, 2.917], [-1.594, 2.761, 2.917], [-3.188, 5.522, 2.917], [-4.78, -2.757, 4.875], [-6.362, -0.005, 4.865], [-3.186, 0.004, 4.861], [-4.774, 2.76, 4.874], [-0.005, -0.005, 4.872], [-1.606, 2.745, 4.87], [-3.196, 5.533, 4.871], [-6.376, -3.683, 5.495], [-1.594, 4.598, 5.461], [-4.756, -0.911, 5.523], [-6.372, 1.841, 5.491], [-1.613, -0.907, 5.528], [-3.198, 1.818, 5.541], [-4.784, 4.598, 5.512], [-1.594, 4.594, 7.387], [-4.789, 2.74, 8.119], [0.003, -0.03, 8.058], [-4.8, -2.719, 8.06], [-3.208, 1.8, 7.511], [-4.732, -0.896, 7.477], [-1.626, -0.898, 7.488], [-6.368, 1.834, 7.432], [-4.789, 4.603, 7.479], [-6.379, -3.682, 7.449], [-6.371, -0.024, 8.033], [-3.152, 5.537, 8.034], [-1.624, 2.769, 8.036], [-3.183, -0.005, 8.363], [-4.769, 4.669, 10.32], [-6.383, 1.69, 10.656], [-6.401, -3.734, 10.331], [-6.428, -0.042, 9.912], [-3.128, 5.43, 9.963], [-1.531, 2.791, 9.962], [-3.17, -0.012, 10.357], [-1.552, 4.574, 10.629], [-4.818, -2.743, 10.064], [-4.824, 2.806, 10.096], [-7.927, 2.729, 9.991], [-4.978, -0.865, 11.432], [-3.082, 1.985, 11.34], [-1.446, -1.105, 11.356], [-6.22, 3.504, 12.607], [-1.461, 4.559, 13.344], [-3.559, -2.327, 13.724], [-0.853, 0.643, 13.756], [-4.637, 1.548, 13.926], [-3.003, -0.087, 15.72], [-6.182, -2.676, 15.478], [-3.736, 4.007, 15.537], [-7.132, 1.312, 15.554], [-2.149, 2.284, 17.446], [-5.449, -0.488, 17.436], [-3.031, 6.321, 17.462], [-6.237, 3.638, 17.348], [-3.851, -2.397, 19.232], [-0.633, 0.389, 19.233], [-4.608, 1.828, 19.192], [-1.404, 4.57, 19.299]]}}], "notes_on_the_results": {"notes": ["the search could add or remove atoms at the chemical potentials given, as if from a reservoir, and the interface energy includes what that gained; had the two crystals been their only source, with pure elements left over, the same cells would give 1.77 J/m², or less if those elements reacted in turn"]}, "run_times": ["structure search with the learned potential PET-MAD (151 atoms): 669 s on 16 vCPUs (AMD EPYC).", "r²SCAN relaxation in our DFT code (151 atoms): 438 s on 16 vCPUs (AMD EPYC).", "r²SCAN single point in our DFT code (151 atoms): 619 s on 16 vCPUs (AMD EPYC)."]}